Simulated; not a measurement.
{"formula": "CeMnAsO", "space_group": "P4/nmm", "property": "electric field gradients and quadrupole couplings", "method": {"name": "r²SCAN", "program": "dft", "known_error": "In our tests on 74 crystals, none a known magnet or with a U, 83 quadrupole couplings lay typically 10% from the measured ones, but small ones can be far off, and in four salts with nearly degenerate d orbitals Fe's Mössbauer splittings were mostly 1.6 to 3 times too large."}, "notes": ["The gradients are for atoms at rest. Vzz is the tensor's principal value of largest size. A coupling is the size of eQVzz/h, for the isotope's tabulated quadrupole moment Q (Stone, IAEA, INDC(NDS)-0833, 2021).", "Spin–orbit coupling is left out, which can move the gradients at and beside Ce. In our tests it moved some heavy elements' by next to nothing, and Bi's in Bi₂Se₃ by over half.", "The gradients are those of the magnetic state, whose order, uneven filling of the orbitals or slight distortion can give a site a gradient or an asymmetry that the structure's symmetry forbids. Where it makes a site's atoms differ, the largest is given. An NQR line leaves out the hyperfine field of that order, which would split it.", "The remaining notes are on the crystal's structure and ground state.", "r²SCAN leaves the 4f electron of trivalent Ce at the Fermi level, which can make an insulator a metal. A partly filled 4f shell has several states in r²SCAN, and a calculation can end in one that is up to 0.1 eV per atom above the lowest.", "Beside the open 4f shell of trivalent Ce, Eu or Yb, the gap in r²SCAN usually opens at the 4f levels, and was 4 to 8 times too narrow in our tests on five oxides.", "r²SCAN can choose the wrong magnetic order, or give one to a crystal that really has none."], "caution": "The crystal's structure or ground state is in some doubt; see the notes after the results.", "structure": {"origin_choice": 2, "cell": {"a": 4.082, "c": 8.903}, "sites": [["Ce", "2c", 0.25, 0.25, 0.3672], ["Mn", "2a", 0.75, 0.25, 0], ["As", "2c", 0.25, 0.25, 0.8307], ["O", "2b", 0.75, 0.25, 0.5]], "relaxed_in": "r²SCAN", "starting_structure": "a calculated one from the Materials Project"}, "values": {"sites": {"Ce": {"Vzz_1e21_V_per_m2": null}, "Mn": {"Vzz_1e21_V_per_m2": 1.9, "asymmetry": 0.34, "isotope": "55Mn", "quadrupole_coupling_size_MHz": 15.1, "highest_NQR_line_MHz": 4.44}, "As": {"Vzz_1e21_V_per_m2": -2.9, "asymmetry": 0.14, "Vzz_axis": "along c", "isotope": "75As", "quadrupole_coupling_size_MHz": 21.8, "highest_NQR_line_MHz": 10.9}, "O": {"Vzz_1e21_V_per_m2": -0.59, "asymmetry": 0.59, "isotope": "17O", "quadrupole_coupling_size_MHz": 0.363, "highest_NQR_line_MHz": 0.103}}}, "ground_state": {"method": "r²SCAN", "program": "dft", "energy_above_hull_meV_per_atom": 0, "magnetic_order": "antiferromagnetic"}, "notes_on_the_results": {"notes": ["In 10²¹ V/m², Vzz comes out as +7.84 (asymmetry 0.58) at Ce. That isn't given as a value, since the f shell may be partly filled, and this calculation can't be relied on for which of its orbitals are filled.", "By Löwdin's projections, As's p orbital along the axis of Vzz holds 1.45 electrons, and the two across it 1.42 each on average. These counts move charge from anions to cations, so they compare only between sites with like neighbours, and to about 0.03 electron. In our tests an imbalance of under 0.2 electron followed the gradient poorly.", "The remaining notes are on the crystal's structure and ground state.", "In its magnetic order, a distortion shifts atoms by up to 0.02 Å, which is averaged out in the structure that is given."]}, "run_times": {"this_property": ["r²SCAN single point with electric field gradients (8 atoms, 252 k-points, spin-polarised): 2.7 min on 4 vCPUs (AMD EPYC).", "r²SCAN single point (8 atoms, 252 k-points, spin-polarised): 2.2 min on 4 vCPUs (AMD EPYC).", "Together these used 20 vCPU-minutes."]}}